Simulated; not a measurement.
{"formula": "Mg2SBr2", "space_group": "P-3m1", "property": "effective masses", "method": {"name": "r²SCAN+rVV10 without spin–orbit coupling or phonons, as the bare bands' conductivity masses, averaged over each edge's carriers at 300 K", "program": "The DFT code and BoltzTraP2 26.3.1", "known_error": "In our tests against HSE06 with spin–orbit coupling, r²SCAN's mean masses were 8% off for the electrons of 12 semiconductors and 13% off for the holes of nine, which were mostly too light."}, "notes": ["A carrier's mass is the harmonic mean over directions.", "The distance to the next band is the least at one k-point, among the states within 0.1 eV of the edge.", "Spin–orbit coupling splits a degenerate valence top, and can make the holes' density-of-states mass lighter.", "The remaining notes are on the crystal's structure and ground state.", "The gap in r²SCAN+rVV10 is typically 20 to 30% too narrow, by our tests."], "structure": {"cell": {"a": 3.749, "c": 9.312}, "sites": [["Mg", "2d", "1/3", "2/3", 0.1596], ["S", "1a", 0, 0, 0], ["Br", "2d", "1/3", "2/3", 0.6768]], "relaxed_in": "r²SCAN+rVV10", "starting_structure": "a calculated one from the Alexandria database"}, "values": {"electron_mass_mₑ": 0.47, "electron_masses_by_direction_mₑ": {"in the ab plane": 0.37, "along c": 1.0}, "electron_density_of_states_mass_mₑ": 1.1, "effective_density_of_conduction_states_at_300_K_per_cm3": 2.9e+19, "conduction_bottom_at": "M", "distance_to_the_next_conduction_band_eV": 1.37, "hole_mass_mₑ": 2.0, "hole_masses_by_direction_mₑ": {"in the ab plane": 1.5, "along c": 5.7}, "hole_density_of_states_mass_mₑ": 4.6, "effective_density_of_valence_states_at_300_K_per_cm3": 2.5e+20, "valence_top_at": "Γ", "distance_to_the_next_valence_band_eV": 0.0}, "ground_state": {"method": "r²SCAN+rVV10", "program": "dft", "energy_above_hull_meV_per_atom": 8, "magnetic_order": "none"}, "notes_on_the_results": {"notes": ["Two bands meet at the valence top, to within 5 meV."]}, "run_times": {"this_property": ["r²SCAN+rVV10 single point with band energies, 3 runs (5 atoms, 72 k-points): from 9 s (bands at 68 k-points) to 26 s (bands at 272 k-points) on 4 vCPUs (Intel Xeon), summing to 44 s.", "r²SCAN+rVV10 single point with band energies, 2 runs (5 atoms, 72 k-points, bands at 320 k-points): 7 s each on 16 vCPUs (Intel Xeon).", "BoltzTraP2, band interpolation and Boltzmann transport (5 atoms, 6 bands, 550 irreducible k-points): 10 s on 4 vCPUs (Intel Xeon).", "Together these used 7.3 vCPU-minutes."]}}